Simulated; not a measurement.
{"formula": "Ta5Mo4Ir", "space_group": "P4/mmm", "property": "relaxed structure and formation energy", "method": {"name": "r²SCAN", "program": "dft", "known_error": "On alloys and other crystals with few anions or none in our tests, it missed measured formation enthalpies by 0.05 eV per atom and volumes by 1.5% on average. Its competing phases and elements may have used any of our builds. Put on one zero, their energies agreed within 0.13 meV per atom in nine of ten, but about one magnetic run in fifty ended in another state."}, "notes": ["A learned potential took the relaxation's first steps, and DFT finished it. No distortion of lower symmetry was looked for, except any that an order of spins or orbitals brings, so the crystal may be unstable against one.", "The values with spin–orbit coupling rest on a further run, with no atom moved. All the others leave it out.", "The hull is built from a list of measured and predicted phases of these elements, in the same method. Most of those were relaxed by a learned potential and then loosely by DFT, which in a few left the potential's cell as it was.", "In our tests the cohesive energies of 22 transition metals missed by 0.4 eV per atom on average, and a compound carries its elements' errors in proportion.", "The states at the Fermi level are averaged over about 0.1 eV.", "A label such as Ta1 counts that element's sites, in the structure's order.", "The formation energy is relative to bcc Ta, bcc Mo and fcc Ir.", "Our list of phases has no other structure of this formula, so none was compared."], "values": {"formation_energy_eV_per_atom": -0.295, "energy_above_hull_meV_per_atom": 58, "cohesive_energy_eV_per_atom": 7.24, "band_gap_eV": 0.0, "states_at_fermi_level_per_eV_per_atom": 0.5, "unenhanced_sommerfeld_coefficient_mJ_per_K2_per_mol_of_atoms": 1.18, "density_g_per_cm3": 14.85, "volume_Å3_per_atom": 16.56, "magnetic_order": "none", "formation_energy_with_spin_orbit_eV_per_atom": -0.305, "band_gap_with_spin_orbit_eV": 0.0, "states_at_fermi_level_with_spin_orbit_per_eV_per_atom": 0.5, "dimensions_of_bonding": 3, "is_polar": false, "nearest_neighbours_Å": {"Ta–Mo": 2.75, "Ta–Ir": 2.79}, "neighbours": {"Ta1": "8 Mo at 2.79 Å and 6 Ta at 3.22 Å", "Ta2": "8 Mo (4 at 2.79 and 4 at 2.80 Å) and 6 Ta (1 at 3.15 and 5 at 3.22 Å)", "Ta3": "4 Mo at 2.75 Å, 4 Ir at 2.79 Å and 6 Ta (1 at 3.15, 1 at 3.21 and 4 at 3.22 Å)", "Mo1": "8 Ta at 2.79 Å and 6 Mo (1 at 3.20, 4 at 3.22 and 1 at 3.23 Å)", "Mo2": "8 Ta (4 at 2.75 and 4 at 2.80 Å), 1 Ir at 3.13 Å and 5 Mo (4 at 3.22 and 1 at 3.23 Å)", "Ir": "8 Ta at 2.79 Å, 2 Mo at 3.13 Å and 4 Ir at 3.22 Å"}, "lowest_mixture_of_other_formulas": [{"formula": "Ta6Mo5Ir", "space_group": "Immm", "share_of_atoms": 0.8, "formation_energy_eV_per_atom": -0.337, "structure_is_from": "Alexandria"}, {"formula": "Ta3Mo2Ir", "space_group": "Cmmm", "share_of_atoms": 0.2, "formation_energy_eV_per_atom": -0.417, "structure_is_by_analogy": true}], "energy_above_that_mixture_meV_per_atom": 58}, "structure": {"cell": {"a": 3.224, "c": 15.937}, "sites": [["Ta", "1a", 0, 0, 0], ["Ta", "2g", 0, 0, 0.2018], ["Ta", "2g", 0, 0, 0.3994], ["Mo", "2h", 0.5, 0.5, 0.1005], ["Mo", "2h", 0.5, 0.5, 0.3034], ["Ir", "1d", 0.5, 0.5, 0.5]], "relaxed_in": "r²SCAN", "before_relaxation": {"source": "a calculated one from the Alexandria database", "space_group": "P4/mmm", "cell": {"a": 3.239, "c": 16.008}, "sites": [["Ta", "1a", 0, 0, 0], ["Ta", "2g", 0, 0, 0.2018], ["Ta", "2g", 0, 0, 0.3996], ["Mo", "2h", 0.5, 0.5, 0.1007], ["Mo", "2h", 0.5, 0.5, 0.3035], ["Ir", "1d", 0.5, 0.5, 0.5]]}}, "notes_on_the_results": {"notes": ["No lower state came from starting with parallel or opposed spins."]}, "run_times": {"relaxation_and_ground_state": ["The learned potential PET-MAD, first guess at the structure, which DFT may not use (10 atoms): 11 s on 4 vCPUs (AMD EPYC).", "r²SCAN single point, 6 runs (10 atoms): from 10 s (256 k-points, light settings) to 24 s (256 k-points, spin-polarised, light settings) on 4 vCPUs, summing to 97 s.", "r²SCAN single point, 4 runs (20 atoms, 128 k-points, spin-polarised, light settings): 12 to 16 s each on 16 vCPUs (AMD EPYC), summing to 55 s.", "r²SCAN relaxation (10 atoms, 256 k-points, 5 steps): 10 s on 16 vCPUs (AMD EPYC).", "r²SCAN single point with band energies (10 atoms, 288 k-points, bands at 145 k-points): 10 s on 16 vCPUs (AMD EPYC).", "r²SCAN single point with density of states (10 atoms, 162 k-points, 1,296-point k-mesh for the density of states): 19 s on 4 vCPUs (AMD EPYC).", "r²SCAN+SOC single point with density of states (10 atoms, 162 k-points, 1,296-point k-mesh for the density of states): 26 s on 16 vCPUs (AMD EPYC).", "Together these used 35 vCPU-minutes."]}}